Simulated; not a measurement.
{"formula": "Mn3Fe(PO4)6", "space_group": "R3", "property": "Bader charges", "method": {"name": "r²SCAN+U (U = 1.7 eV on Mn and 2.5 eV on Fe), with Bader's analysis of the density", "program": "our DFT code", "known_error": "In our tests on over 100 crystals, our DFT code's and VASP's mean charges of an element differed by 0.01 e in the median, and by about 0.3 e at most, in perchlorates, where our DFT code's match a calculation with all the electrons."}, "notes": ["Sites are numbered by element in the order of the structure's list, and are given only where an element's atoms differ by 0.05 e or more.", "A Bader charge is not an oxidation state: in a salt it's usually smaller, and in an alloy it also counts how the atoms share the space.", "Our own script averages the atoms' charges, and gives any maximum of the density on a bond between two like atoms of a non-metal or metalloid to those atoms.", "Electrons between the atoms, as in an electride, count as an atom's unless the density has a maximum there.", "The remaining notes are on the crystal's structure and ground state.", "r²SCAN+U can choose the wrong magnetic order, or give one to a crystal that really has none."], "caution": "The crystal's structure or ground state is in some doubt; see the notes after the results.", "values": {"mean_charges_e": {"Mn": 2.17, "Fe": 2.11, "P": 3.9, "O": -1.33}, "charges_of_unlike_sites_e": {"O1": -1.27, "O2": -1.35, "O3": -1.38, "O4": -1.34, "O5": -1.3, "O6": -1.34, "O7": -1.36, "O8": -1.32}, "mean_basin_volumes_Å3": {"Mn": 6.5, "Fe": 6.7, "P": 2.8, "O": 14.7}}, "structure": {"cell": {"a": 8.092, "c": 21.516}, "sites": [["Mn", "3a", 0, 0, 0], ["Mn", "3a", 0, 0, 0.2114], ["Mn", "3a", 0, 0, 0.4919], ["Fe", "3a", 0, 0, 0.7055], ["P", "9b", 0.0016, 0.7171, 0.6018], ["P", "9b", 0.0029, 0.2842, 0.1015], ["O", "9b", -0.0306, 0.8018, 0.2644], ["O", "9b", 0.0941, 0.226, 0.7555], ["O", "9b", 0.0081, 0.8114, 0.54], ["O", "9b", 0.0881, 0.2166, 0.0501], ["O", "9b", 0.2012, 0.7562, 0.3203], ["O", "9b", 0.1419, 0.4734, 0.8307], ["O", "9b", 0.2031, 0.7588, 0.6165], ["O", "9b", 0.1364, 0.4995, 0.106]], "relaxed_in": "r²SCAN+U (U = 1.7 eV on Mn and 2.5 eV on Fe)", "starting_structure": "a calculated one from the Materials Project"}, "ground_state": {"method": "r²SCAN+U", "program": "our DFT code", "energy_above_hull_meV_per_atom": 103, "magnetic_order": "ferromagnetic", "kind_of_order_is_decided_in_this_method": false}, "notes_on_the_results": {"notes": ["The basins leave out 3% of the cell, where the density is under 0.001 electrons per bohr³.", "The remaining notes are on the crystal's structure and ground state.", "The crystal's relaxation moved far from the starting structure.", "The magnetic order is undecided, since the lowest states are too close to rank with confidence.", "The Mn ions lie on a symmetry axis and, by a rough count from the net moment, may have their d level partly filled. Uniform strains that split it led to no clearly lower state, but no run started from a Jahn–Teller distortion that alternates from ion to ion. So r²SCAN+U could have missed a gap that needs such a distortion, or an order of the orbitals or charges.", "The ground state's Fermi level lies less than 0.1 eV below a gap of about 0.4 eV, with 1 hole between them for every 34 atoms.", "The crystal comes out as a metal with its U, which suits insulators: a U favours moments, and an order of charges or orbitals that would open a gap can be missed."]}, "run_times": {"this_property": ["Our DFT code, r²SCAN+U single point with Bader charges (34 atoms, 6×6×6 k-mesh, spin-polarised): 4.8 min on 16 vCPUs (Intel Xeon)."]}}